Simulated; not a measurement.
{"formula": "ScSbSe3", "space_group": "P2_1/m", "property": "point defect", "of": {"defect": "Sn on Sb's site"}, "method": {"name": "HSE06 supercell at one k-point, with the atoms held where r²SCAN+rVV10 left them after a search in PBEsol, and corrected for its size", "program": "VASP 6.6.1, with our DFT code for the band gap and the permittivities, and pydefect 0.10.1 for the correction", "known_error": "Twenty donors' levels were 0.13 eV from measured ones on average, but the eight deeper than 0.1 eV were 0.3 off and the worst 1.2."}, "notes": ["Charges from +1 to −1 were calculated, in a supercell of 50 atoms whose images lie 10.5 Å apart. There, at one mean-value k-point, away from Γ, VASP relaxed eight defect structures with PBEsol, and then, with r²SCAN+rVV10, the best at each charge that the defect held. A relaxation stops, often at its first step in the second functional, once it is predicted to gain under 4 meV more in the first or 8 meV in the second, and that gain is counted. One that runs out of steps may have up to 50 meV left. The size correction (after Kumagai and Oba) uses a static permittivity of 8 to 26 by axis.", "Only the nearest neighbours are listed, so longer bonds may be left out.", "The remaining notes are on the crystal's structure and ground state.", "Without spin–orbit coupling, a narrow gap in r²SCAN+rVV10 of a compound of Sb, Te, Hg or Tl can be too wide as well as too narrow."], "caution": "Some of these results are doubtful; see the notes after them.", "values": {"host_band_gap_eV": 1.13, "stable_charges": [0, -1], "transition_levels": [{"charges": "0/-1", "above_valence_band_eV": null, "below_conduction_band_eV": null}]}, "structure": {"cell": {"a": 7.007, "b": 3.888, "c": 9.657, "beta": 89.94}, "sites": [["Sc", "2e", 0.0688, 0.25, 0.326], ["Sb", "2e", 0.4195, 0.25, 0.7017], ["Se", "2e", 0.0876, 0.25, 0.8323], ["Se", "2e", 0.397, 0.25, 0.1587], ["Se", "2e", 0.7772, 0.25, 0.5095]], "relaxed_in": "r²SCAN+rVV10", "starting_structure": "a calculated one from the Alexandria database"}, "ground_state": {"method": "r²SCAN+rVV10", "program": "our DFT code", "energy_above_hull_meV_per_atom": 27, "magnetic_order": "none"}, "notes_on_the_results": {"notes": ["VASP then ran HSE06 on three of the defect's structures and on the perfect cell, with the atoms held. Those are the states that were stable in r²SCAN or might become so, and the hybrid hasn't tested any other charge. The valence-band top is the perfect cell's highest level, moved by r²SCAN's step from its k-point to the true top, and the gap of 1.1 eV is HSE06's by our DFT code. These values leave out spin–orbit coupling, which narrows the ground state's gap by 0.04 eV.", "A carrier that is widely spread in r²SCAN isn't shown to be localised in the hybrid. In so small a cell its exchange with itself and the size correction then make its level too deep, so that isn't settled. In our tests such acceptors came out 0.15 to 0.35 eV deeper than measured.", "As the Fermi level rises through the gap, the defect's charge goes from 0 to −1. (0/−1) isn't settled, and came out 0.12 eV above the valence-band top and 1.01 eV below the conduction-band bottom. No positive state was found to be stable in the gap (though the crossing (+1/0) lies only 0.03 eV inside the valence band).", "Counting from the valence-band top, the study from r²SCAN+rVV10's energies, in the same gap, has (0/−1) shallow, about 0.028 eV from the valence-band top by a hydrogen-like model.", "At a charge of −1, it has 6 Se at 2.78 to 3.16 Å, where Sb had 6 Se at 2.64 to 3.14 Å. At a charge of 0, with one unpaired electron and 40% of the atoms' spin on one Sn and two Se, it has 6 Se at 2.71 to 3.14 Å, where Sb had 6 Se at 2.64 to 3.14 Å."]}, "run_times": {"this_property": ["Our DFT code, r²SCAN single point, 2 runs (10 atoms): 7 s (36 k-points) and 13 s (144 k-points) on 4 vCPUs (AMD EPYC).", "Our DFT code, r²SCAN single point with band energies (10 atoms, 96 k-points, bands at 139 k-points): 12 s on 16 vCPUs (AMD EPYC).", "Our DFT code, r²SCAN single point with band energies, 2 runs (10 atoms): 13 s (72 k-points, bands at 4 k-points) and 18 s (96 k-points, bands at 40 k-points) on 4 vCPUs (AMD EPYC).", "Our DFT code, HSE06 single point with band energies (10 atoms, 72 k-points, bands at 2 k-points): 2.9 min on 16 vCPUs (AMD EPYC).", "Our DFT code, r²SCAN DFPT Γ-point phonons, permittivity and Born charges with their ground state (10 atoms, 96 k-points, further k-points of its own for the field's response): 82 s on 16 vCPUs (AMD EPYC).", "pydefect, finite-size charge corrections, 10 runs: 2 to 3 s each on 4 vCPUs, summing to 24 s.", "Its runs, timed or not, include those on the perfect crystal, and the semilocal search for the defect's structures."]}}